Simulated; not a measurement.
{"formula": "ZrMn2", "space_group": "R-3m", "property": "Bader charges", "method": {"name": "r²SCAN, with Bader's analysis of the density", "program": "our DFT code", "known_error": "In our tests on over 100 crystals, our DFT code's and VASP's mean charges of an element differed by 0.01 e in the median, and by about 0.3 e at most, in perchlorates, where our DFT code's match a calculation with all the electrons."}, "notes": ["A Bader charge is not an oxidation state: in a salt it's usually smaller, and in an alloy it also counts how the atoms share the space.", "Our own script averages the atoms' charges, and gives any maximum of the density on a bond between two like atoms of a non-metal or metalloid to those atoms.", "Electrons between the atoms, as in an electride, count as an atom's unless the density has a maximum there.", "The remaining notes are on the crystal's structure and ground state.", "r²SCAN can give a metal moments that are too large, or that the real one lacks, and can choose the wrong order.", "r²SCAN's large moments on Mn made several metals' volumes over 5% too large in our tests."], "caution": "The crystal's structure or ground state is in some doubt; see the notes after the results.", "structure": {"cell": {"a": 5.293, "c": 12.285}, "sites": [["Zr", "6c", 0, 0, 0.3745], ["Mn", "3a", 0, 0, 0], ["Mn", "9d", 0.5, 0, 0.5]], "relaxed_in": "r²SCAN", "starting_structure": "a calculated one from the Open Quantum Materials Database"}, "values": {"mean_charges_e": {"Zr": 1.15, "Mn": -0.57}, "mean_basin_volumes_Å3": {"Zr": 16.2, "Mn": 16.7}}, "ground_state": {"method": "r²SCAN", "program": "our DFT code", "energy_above_hull_meV_per_atom": 34, "magnetic_order": "ferrimagnetic"}, "notes_on_the_results": {"notes": ["The remaining notes are on the crystal's structure and ground state.", "The crystal's relaxation began in space group Fd-3m with 6 atoms in the primitive cell, and didn't keep that symmetry.", "The crystal lies 34 meV per atom above another structure of this formula, one from the Materials Project in space group P6_3/mmc."]}, "run_times": {"this_property": ["Our DFT code, r²SCAN single point with Bader charges (6 atoms, 1,024 k-points, spin-polarised): 56 s on 4 vCPUs (AMD EPYC)."]}}